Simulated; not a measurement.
{"compound": "Nd(C12H22NO2)3", "formula": "C36H66N3NdO6", "g_per_mol": 781.2, "ligands_with_charges_guessed_from_their_bond_lengths": {"C12H22NO2": "CCC(C=C([O-])C(C)(C)C)=NCCOC, bound 1 by 1 N and 1 O, 2 by 1 N and 2 O"}, "crystal": "The start is a measured structure (at 153 K, Nikki L. Edleman et al., 2002, doi:10.1021/ic020299h; COD 4318575). As it's used here, it's in P-1 and is made of molecules, with 2 C36H66N3NdO6 in a primitive cell.", "method": "Plane-wave PAW DFT in VASP 6.6.1, at 520 eV, without spin–orbit coupling. rev-vdW-DF2 relaxed the crystal, with its cell and in its starting symmetry unless a mode at Γ proved clearly unstable, and the free molecule. r²SCAN-D4, r²SCAN+rVV10 and, in all but the dearest crystals, PBE0-D4 are single points on those structures. The compound is taken to stay this crystal and to evaporate whole: melting, other crystal forms, the loss of a ligand and decomposition weren't calculated, so a value doesn't show that it can be sublimed. Each molecule is in a cube that keeps it over 9 Å from its images, with a dipole correction. The crystal's k-mesh is 2×2×1 for its energies, in a primitive cell of 11.5×12.6×14.4 Å, and repeats over at least 10.5 Å for its relaxation. PBE0's exact exchange is cut off at 7 Å in both phases. No larger or smaller molecule was tried in the vapour. Every method shares rev-vdW-DF2's harmonic vibrations. The crystal has no thermal expansion or disorder, which overstates the entropy of sublimation and the pressure. The gas is ideal, with one conformer and any mirror image. Above its melting point the real pressure is the liquid's, which is lower. The vibrations come from finite differences, of 0.007 Å in the gas and 0.007 Å in the crystal, in a cell of 224 atoms at one k-point, with Phonopy and no dipole–dipole correction. Imaginary modes count as real, and none as under 8 cm⁻¹. By our own approximation, each group that can turn has a weak further spring, so that its entropy tends to a free rotor's and doesn't grow without limit.", "known_errors": ["In a check against measurements, rev-vdW-DF2 met our marks for enthalpies and temperatures, but missed our mark for changes between like compounds. They're mostly halides, carbonyls, cyclopentadienyls and β-diketonates, with no amide or alkoxide. Some vibrations, single points and gases' shapes were redone after its first scores.", "On 69 measured crystals the enthalpy's mean error was 13% in rev-vdW-DF2, 13% in r²SCAN-D4, 19% in r²SCAN+rVV10 and 11% in PBE0-D4, with biases of +8%, +3%, +17% and +3%. Part of that is the measurements', as two of one compound differ by 13% on average, in the 39 that have several. In rev-vdW-DF2 the change between 92 like pairs was off by 14 kJ/mol (81% of its mean size), with the right sign in 40 of the 53 changes of 10 kJ/mol or more.", "On 29, the kelvins at which a measured pressure is reached were off by 8%, 12%, 8% and 12%, in that order of methods, and the pressures by a mean 1.0, 1.6, 1.0 and 1.7 powers of ten. For the 16 metal-organics, hypothetical packings included, log10 of the calculated pressure over the measured one averaged +1.2, +1.9, +0.1 and +2.4, and 9 M(acac)3's entropies of sublimation were 12 to 20% too high, which r²SCAN+rVV10's high enthalpies offset.", "Hypothetical packings were off by 24% in 25 enthalpies and 15% in 6 temperatures, in rev-vdW-DF2. The worst temperature, ZrBr4's, was off by -44%.", "A second DFT program, our DFT code, repeated 44 early crystals' static energies on the same structures. It differed by a mean 1.5% in r²SCAN+rVV10, but was always lower in rev-vdW-DF2: by 4 to 7% for compounds with carbon, and by up to 18% for halides.", "In small crystals, 680 eV (six tested) or finer grids (five) moved the static energies by 0.6% at most. Another 3 Å on the least vacuum and the mesh's least repeat (eleven) moved them by up to 0.3%, or 2% in SbI3. A larger cell for the vibrations moved six crystals' entropies by up to 1.6%, and their lowest optical modes by up to 7%, but in 39 whose first cell had forces of over 0.04 eV/Å it moved the entropy by up to 6%, and in 17 of those a low mode by 10 to 58%. ", "For a random 30 early molecules of over 35 atoms, a longer search of the gas's shapes, from another seed, gained at most 0.6 kJ/mol (0.3% of the static energy). "], "spin": {"net_unpaired_electrons": "0", "about": "No other spin of the crystal's own molecule was calculated. The 4f shell of Nd is held in the core, and isn't counted."}, "sublimation": [{"change": "Nd(C12H22NO2)3, crystal → Nd(C12H22NO2)3, gas", "static_energy_kJ_per_mol": {"rev-vdW-DF2": 186.0, "r²SCAN-D4": 160.3, "r²SCAN+rVV10": 193.3, "PBE0-D4": 148.1, "range": "45.2 kJ/mol, 26% of their mean size"}, "enthalpy_at_298_K_kJ_per_mol": {"rev-vdW-DF2": 184.9, "r²SCAN-D4": 159.3, "r²SCAN+rVV10": 192.2, "PBE0-D4": 147.0, "range": "45.2 kJ/mol, 26% of their mean size"}, "entropy_at_298_K_and_1_bar_J_per_mol_K": 283, "zero_point_change_kJ_per_mol": -0.8}], "vapour_pressure_over_the_crystal": {"°C": [25, 225, 275, 325], "log10_Pa": {"r²SCAN-D4": [-8.1, 3.0, 4.5, 5.7], "r²SCAN+rVV10": [-13.9, -0.5, 1.3, 2.8], "PBE0-D4": [-6.0, 4.3, 5.6, 6.8]}, "K_at_which_it_is_133_Pa_(1_Torr)": {"rev-vdW-DF2": 551, "r²SCAN-D4": 473, "r²SCAN+rVV10": 573, "PBE0-D4": 436, "range": "137 K, 27% of their mean size"}}, "parts_of_the_first_static_energy_kJ_per_mol": {"parting_the_rigid_molecules_in_rev-vdW-DF2": 200.9, "their_relaxing_in_the_gas_in_rev-vdW-DF2": -14.9, "the_D4_term_of_r²SCAN-D4": 121.2, "the_D4_term_of_PBE0-D4": 186.1}, "in_rev-vdW-DF2": {"mean_bonds_Å": {"measured": {"Nd–O": 2.473, "Nd–N": 2.593}, "relaxed_crystal": {"Nd–O": 2.486, "Nd–N": 2.582}, "gas": {"Nd–O": 2.493, "Nd–N": 2.582}}, "crystal": {"density_g_per_cm3": 1.315, "short_contacts_between_molecules_Å": {"H···H": 1.88, "C···H": 2.68, "C···C": 3.43, "Nd···C": 4.07}, "lowest_optical_modes_at_Γ_cm-1": "24 25 28 30 34 38 39 41 42 45 47 48", "space_group": "P-1", "hall_symbol": "-P 1", "cell_Å_and_degrees": [11.508, 12.594, 14.42, 98.182, 97.62, 104.384], "fractional_sites": "Nd 0.7782 0.7092 0.7425; O 0.1435 0.0458 0.8130; O 0.8973 0.5937 0.7894; O 0.6229 0.5550 0.7543; O 0.7554 0.8446 0.6488; O 0.9445 0.7298 0.6214; O 0.7574 0.7259 0.9244; N 0.9806 0.8310 0.8451; N 0.7226 0.5727 0.5858; N 0.6215 0.8126 0.8016; C 0.0959 0.6979 0.8665; C 0.6428 0.4039 0.6450; C 0.6390 0.9606 0.7091; C 0.0771 0.8065 0.8871; C 0.6870 0.4630 0.5733; C 0.5907 0.9010 0.7791; C 0.0104 0.6004 0.8179; C 0.6120 0.4498 0.7287; C 0.7124 0.9299 0.6469; C 0.1947 0.1093 0.7470; C 0.0744 0.7685 0.6415; C 0.8411 0.7100 0.0004; C 0.1873 0.8512 0.0585; C 0.5644 0.3673 0.4112; C 0.3659 0.8860 0.7638; C 0.1794 0.4995 0.8261; C 0.0084 0.4476 0.6876; C 0.9671 0.4046 0.8459; C 0.6265 0.4274 0.8990; C 0.5574 0.2549 0.7740; C 0.4234 0.3835 0.7926; C 0.8673 0.9963 0.5441; C 0.6441 0.9266 0.4764; C 0.7293 0.1136 0.5839; C 0.0133 0.0116 0.7906; C 0.1780 0.8886 0.9616; C 0.6854 0.3891 0.4797; C 0.4936 0.9456 0.8212; C 0.9641 0.9428 0.8624; C 0.7641 0.6281 0.5092; C 0.5634 0.7537 0.8707; C 0.9025 0.6663 0.5267; C 0.6578 0.7606 0.9573; C 0.0442 0.4897 0.7959; C 0.5557 0.3769 0.7973; C 0.7391 0.9934 0.5645; H 0.1863 0.6921 0.8949; H 0.6263 0.3137 0.6287; H 0.6080 0.0342 0.7008; H 0.2943 0.1315 0.7678; H 0.1650 0.1868 0.7485; H 0.1682 0.0609 0.6736; H 0.1077 0.8200 0.5892; H 0.1153 0.6976 0.6381; H 0.1003 0.8183 0.7133; H 0.8830 0.7895 0.0509; H 0.9111 0.6799 0.9687; H 0.7930 0.6475 0.0387; H 0.2563 0.9140 0.1124; H 0.2114 0.7715 0.0544; H 0.0997 0.8389 0.0841; H 0.5641 0.3146 0.3433; H 0.5459 0.4452 0.3955; H 0.4877 0.3237 0.4423; H 0.2973 0.9254 0.7882; H 0.3380 0.7973 0.7702; H 0.3647 0.8894 0.6877; H 0.1964 0.4177 0.8056; H 0.2096 0.5258 0.9037; H 0.2371 0.5592 0.7906; H 0.0231 0.3642 0.6697; H 0.0647 0.5042 0.6488; H 0.9119 0.4419 0.6633; H 0.9853 0.3226 0.8285; H 0.8695 0.3948 0.8219; H 0.9881 0.4312 0.9240; H 0.5860 0.3787 0.9503; H 0.6236 0.5142 0.9187; H 0.7229 0.4272 0.9045; H 0.5197 0.2103 0.8286; H 0.6508 0.2471 0.7743; H 0.5016 0.2123 0.7042; H 0.3793 0.3380 0.8442; H 0.3694 0.3470 0.7208; H 0.4213 0.4709 0.8093; H 0.8824 0.9129 0.5378; H 0.9378 0.0531 0.6012; H 0.8796 0.0272 0.4773; H 0.5509 0.9195 0.4905; H 0.6539 0.8416 0.4576; H 0.6556 0.9684 0.4146; H 0.7900 0.1620 0.6501; H 0.6359 0.1176 0.5891; H 0.7563 0.1555 0.5248; H 0.9828 0.9613 0.7179; H 0.9777 0.0861 0.7927; H 0.2650 0.8940 0.9355; H 0.1665 0.9732 0.9692; H 0.7624 0.4261 0.4457; H 0.6984 0.3093 0.4952; H 0.4966 0.9390 0.8969; H 0.5136 0.0351 0.8187; H 0.8650 0.9354 0.8544; H 0.0045 0.9904 0.9348; H 0.7296 0.7026 0.5103; H 0.7318 0.5770 0.4371; H 0.5254 0.6650 0.8371; H 0.4886 0.7839 0.8956; H 0.9413 0.5938 0.5198; H 0.9356 0.7190 0.4750; H 0.6924 0.8466 0.9991; H 0.6179 0.7044 0.0043"}, "gas": {"Nd(C12H22NO2)3": {"search": "The learned potential OrbMol-v2 relaxed 40 shaken starts, with any groups turned, and no other isomer tried. DFT relaxed the shape that it has in the crystal's start, and the potential's lowest. They ended within 0.3 kJ/mol.", "ligand_atoms_at_bonding_distance": "Nd has 3 N and 5 O", "dipole_D": 2.22, "symmetry_within_0.3_Å": {"symmetry_number": 1, "is_chiral": true}, "lowest_modes_cm-1": "21 24 25 29 33 35 40 44 45 53 62 63", "structure_Å": "Nd -0.013 0.253 -0.033; O 3.458 -3.236 -0.517; O -1.376 -1.149 1.238; O -1.423 1.997 0.624; O 1.174 0.549 -2.050; O -0.363 -1.964 -1.647; O 0.634 0.912 2.474; N 1.458 -1.619 1.020; N -2.041 0.280 -1.555; N 1.791 2.113 0.253; C -0.218 -3.051 2.035; C -3.600 1.338 -0.038; C 3.160 1.791 -1.724; C 1.136 -2.670 1.750; C -3.275 0.593 -1.213; C 2.868 2.388 -0.457; C -1.375 -2.322 1.774; C -2.708 2.032 0.773; C 2.297 1.011 -2.489; C 3.828 -3.788 -1.773; C 0.032 -3.326 -1.451; C 0.463 0.117 3.649; C 2.570 -3.096 3.802; C -4.768 1.346 -3.116; C 3.487 4.846 -0.543; C -2.773 -4.229 2.806; C -3.593 -2.914 0.833; C -3.428 -1.822 3.085; C -2.510 2.479 3.213; C -4.717 2.920 2.122; C -2.756 4.382 1.587; C 2.362 -0.789 -4.240; C 1.579 1.534 -4.796; C 4.012 1.081 -4.414; C 3.356 -1.811 -0.564; C 2.181 -3.575 2.395; C -4.476 0.245 -2.084; C 3.879 3.450 -0.036; C 2.865 -1.294 0.782; C -1.771 -0.407 -2.811; C 1.482 2.894 1.448; C -1.464 -1.874 -2.563; C 1.515 2.020 2.688; C -2.776 -2.850 2.140; C -3.199 2.943 1.915; C 2.591 0.710 -3.974; H -0.330 -4.006 2.547; H -4.663 1.449 0.165; H 4.098 2.102 -2.179; H 3.902 -4.875 -1.641; H 4.805 -3.394 -2.113; H 3.070 -3.564 -2.549; H 0.303 -3.781 -2.423; H -0.788 -3.907 -0.993; H 0.899 -3.326 -0.783; H 1.435 -0.280 3.992; H -0.202 -0.713 3.387; H 0.012 0.726 4.453; H 3.278 -3.797 4.271; H 1.684 -3.019 4.451; H 3.049 -2.105 3.771; H -5.653 1.097 -3.721; H -3.917 1.494 -3.798; H -4.954 2.305 -2.609; H 4.238 5.597 -0.255; H 2.513 5.163 -0.140; H 3.404 4.845 -1.641; H -3.809 -4.537 3.021; H -2.222 -4.220 3.759; H -2.326 -4.995 2.153; H -4.633 -3.208 1.048; H -3.166 -3.658 0.139; H -3.595 -1.931 0.338; H -4.461 -2.126 3.324; H -3.450 -0.830 2.610; H -2.867 -1.746 4.032; H -2.782 3.147 4.047; H -1.418 2.485 3.088; H -2.817 1.453 3.476; H -4.983 3.573 2.969; H -5.079 1.906 2.354; H -5.257 3.289 1.236; H -3.022 5.061 2.415; H -3.249 4.746 0.671; H -1.668 4.427 1.432; H 1.384 -1.108 -3.852; H 3.142 -1.397 -3.754; H 2.402 -0.991 -5.323; H 1.720 2.613 -4.622; H 0.547 1.275 -4.519; H 1.713 1.336 -5.872; H 4.772 0.558 -3.813; H 4.195 2.164 -4.342; H 4.158 0.791 -5.467; H 2.649 -1.509 -1.362; H 4.347 -1.368 -0.799; H 1.751 -4.586 2.470; H 3.069 -3.661 1.756; H -4.333 -0.722 -2.590; H -5.350 0.124 -1.426; H 4.008 3.464 1.057; H 4.858 3.174 -0.459; H 2.962 -0.192 0.748; H 3.548 -1.645 1.576; H -0.877 0.056 -3.261; H -2.586 -0.347 -3.553; H 0.454 3.281 1.334; H 2.147 3.756 1.622; H -2.341 -2.395 -2.128; H -1.190 -2.376 -3.513; H 2.539 1.639 2.886; H 1.178 2.595 3.573"}}}, "run_times": ["r²SCAN single point on a molecule, to choose its spin, in VASP (112 atoms): 112 s on 32 vCPUs (AMD EPYC).", "rev-vdW-DF2 relaxation of a crystal and its cell in VASP (224 atoms): 1,006 s on 32 vCPUs (AMD EPYC).", "rev-vdW-DF2 force constants of a crystal by finite differences in VASP, 14 runs (224 atoms): 2,433 to 4,745 s each on 32 vCPUs (AMD EPYC, Intel Xeon).", "phonons and free energies from the force constants, in Phonopy (224 atoms): 15 s on 4 vCPUs (Intel Xeon).", "single points on a crystal, up to r²SCAN+rVV10, in VASP (224 atoms): 1,117 s on 32 vCPUs (AMD EPYC).", "single points on a crystal, up to PBE0, in VASP (224 atoms): 7,686 s on 32 vCPUs (AMD EPYC).", "rev-vdW-DF2 single point on a molecule in its crystal's shape, in VASP (112 atoms): 366 s on 32 vCPUs (Intel Xeon).", "a search of a molecule's shapes, with the learned potential OrbMol-v2 (112 atoms): 695 s on 8 vCPUs (AMD EPYC).", "rev-vdW-DF2 relaxation of a molecule in VASP, 2 runs (112 atoms): 1,591 to 2,677 s each on 32 vCPUs (AMD EPYC).", "rev-vdW-DF2 force constants of a molecule by finite differences in VASP, 42 runs (112 atoms): 1,110 to 4,247 s each on 32 vCPUs (AMD EPYC, Intel Xeon).", "single points on a molecule, up to r²SCAN+rVV10, in VASP (112 atoms): 731 s on 32 vCPUs (AMD EPYC).", "single points on a molecule, up to PBE0, in VASP (112 atoms): 784 s on 32 vCPUs (AMD EPYC)."]}